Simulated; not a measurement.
{"formula": "MgVPt2", "space_group": "P4/mmm", "property": "magnetocrystalline anisotropy and orbital moments", "method": {"name": "r²SCAN with spin–orbit coupling, in the projected form, by second variation, summed by tetrahedra", "program": "dft", "known_error": "On 20 ferromagnetic metals in our tests, given their measured structures and orders, it had the measured easy direction for 16 and the anisotropy constant within a factor of two for 10, but another order can reverse its sign. r²SCAN has no unique form for spins that can tilt. On 60 random magnets with small cells, in the DFT code but with smearing, older PAW data and coarser k-meshes, the spin–orbit part in its multicollinear form, which we trust less, differed from the projected form's by a median of 21%, and had the other sign for 6. In the projected form, second variation came within 10% of self-consistent runs for 56 of the 58 of those that had both."}, "notes": ["In the calculated order, spins are opposed in half of the V–V pairs at 2.84 Å and in all at 4.02 Å. The real crystal's pattern can be another.", "With so heavy an element, second variation can be a third off a self-consistent result.", "The anisotropy is for 0 K, and includes the dipolar energy. We haven't tested the orbital moments against measurements.", "The remaining notes are on the crystal's structure and ground state.", "r²SCAN can give a metal moments that are too large, or that the real one lacks, and can choose the wrong order."], "caution": "The crystal's structure or ground state is in some doubt; see the notes after the results.", "structure": {"cell": {"a": 2.84, "c": 7.426}, "sites": [["Mg", "1a", 0, 0, 0], ["V", "1b", 0, 0, 0.5], ["Pt", "2h", 0.5, 0.5, 0.2577]], "relaxed_in": "r²SCAN", "starting_structure": "a calculated one from the Alexandria database"}, "values": {"anisotropy_constant_MJ_per_m3": 1.06, "anisotropy_energy_meV_per_magnetic_atom": 0.4, "easy_axis": "a", "hard_axis": "c", "direction_is_clear_of_the_k_point_error": true, "orbital_moments_μB": {"spins along a": {"V": 0.027}, "spins along b": {"V": 0.027}}}, "ground_state": {"method": "r²SCAN", "program": "dft", "energy_above_hull_meV_per_atom": 42, "magnetic_order": "antiferromagnetic"}, "notes_on_the_results": {"notes": ["Spin–orbit coupling is added to the collinear state by second variation. In r²SCAN the spin moments within atomic spheres are V ±1.56 μB.", "The easiest direction is a. Spins along b cost 0.397 meV per magnetic atom more, and along c, the hardest, 1.002. The barrier between the first two is K = 1.06 MJ/m³, to within about 0.09 from the k-points and how they are summed. The order has less symmetry than the crystal, and this is for the domain whose spins are reversed by the shortest step along b and kept by that along a.", "In meV per magnetic atom, the energy along b less that along a is made of +0.295 from spin–orbit coupling in second variation with smearing, +0.064 from removing the smearing and +0.039 from the dipolar fields between the atoms (without a sample's shape). Half the change in each element's spin–orbit energy is Mg +0.002, V +0.100, Pt +0.219. That splits what two elements cause together equally between them, and would add up to the first part if second order were exact.", "Orbital moments are means over a site's atoms, projected on orthogonalised (Löwdin) atomic orbitals, in second variation, and positive where parallel to the atom's spin.", "The dipolar part is summed over the spin density of the run without spin–orbit coupling. It leaves out each atom's field on itself, taking an atom to be all the points that lie nearest to it. With touching spheres as the atoms, it would be +0.040 meV per magnetic atom, in place of +0.039.", "In its projected form, r²SCAN sees the spin density only along the direction that is being tested, so a tilt of the spins away from that direction has no exchange field.", "The finest k-mesh has 11,232 points. The directions' energies are summed on it by tetrahedra, which have no smearing but converge more slowly with the k-mesh. The density, the spin and orbital moments and the elements' shares have a Gaussian smearing of 0.1 eV. The PAW data and the cutoff, of 627 eV, are the defaults of the DFT code.", "The remaining notes are on the crystal's structure and ground state.", "In its magnetic order, a distortion strains the crystal by up to 0.3%, which is averaged out in the structure that is given."]}, "run_times": {"this_property": ["r²SCAN single point (8 atoms, 416 k-points, spin-polarised): 30 s on 4 vCPUs (Intel Xeon).", "NumPy and SciPy, dipolar sum over the spin density: 5 s on 4 vCPUs (Intel Xeon).", "r²SCAN single point with force-theorem magnetic anisotropy, continued from the converged state, 3 runs (8 atoms, 416 k-points, spin-polarised): from 77 s to 12 min (11,232-point k-mesh for the non-self-consistent bands) on 4 vCPUs (Intel Xeon), summing to 19 min.", "Together these used 78 vCPU-minutes."]}}